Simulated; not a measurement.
{"formula": "CdZnSe2", "space_group": "Cm", "property": "point defect", "of": {"defect": "Se on Zn's site", "site": ["Zn", "2a", 0.7485, 0, 0.2447]}, "method": {"name": "r²SCAN+rVV10 supercell at one k-point, searched from several starting structures in PBEsol, corrected for its size, and set against HSE06's band edges", "program": "VASP 6.6.1, with our DFT code for the band edges and the permittivity, and pydefect 0.10.1 for the correction", "known_error": "This sort of defect wasn't checked systematically, but donors' levels deeper than 0.1 eV were 0.4 eV from measured ones on average, and anion vacancies' 0.6 eV; formation energies were 0.5 eV off for Schottky and Frenkel pairs, nearly all in halides, and a like calculation of neutral oxygen vacancies was 0.8 eV off."}, "notes": ["Charges from +4 to −2 were calculated, in a supercell of 48 atoms whose images lie 11.0 Å apart. There, at one mean-value k-point, away from Γ, VASP relaxed 28 defect structures with PBEsol, and then, with r²SCAN+rVV10, the best at each charge that the defect held. A relaxation stops, often at its first step in the second functional, once it is predicted to gain under 4 meV more in the first or 8 meV in the second, and that gain is counted. One that runs out of steps may have up to 50 meV left. The size correction (after Kumagai and Oba) uses a static permittivity of 9.7 to 9.8 by axis. Of two sites it is on the one that is lowest at a charge of +4, by 0.01 eV in PBEsol. Its other charges were started only there, and on another site its levels may differ.", "The remaining notes are on the crystal's structure and ground state.", "The gap in r²SCAN+rVV10 is typically 20 to 30% too narrow, by our tests."], "caution": "Some of these results are doubtful; see the notes after them.", "values": {"host_band_gap_eV": 1.85, "stable_charges": [2, 1, 0, -2], "further_charges_may_be_stable": true, "transition_levels": [{"charges": "+2/+1", "above_valence_band_eV": 0.07, "below_conduction_band_eV": 1.78}, {"charges": "+1/0", "above_valence_band_eV": 0.53, "below_conduction_band_eV": 1.32}, {"charges": "0/-2", "above_valence_band_eV": 1.52, "below_conduction_band_eV": 0.33}], "formation_energy_with_fermi_level_at_valence_band_top_eV": {"+2": 1.14, "+1": 1.21, "0": 1.74, "-1": 3.29, "-2": 4.78}, "formation_energy_with_fermi_level_in_mid_gap_eV": 1.74, "growth_for_these_energies": {"favours_the_defect": "most", "chemical_potentials_from_elements_at_0_K_eV": {"Se": 0.0, "Zn": -1.66}, "in_equilibrium_with": ["the phases into which the crystal would decompose, in its place", "elemental Se", "solid CdSe from the Materials Project"]}, "opposite_growth": {"chemical_potentials_from_elements_at_0_K_eV": {"Se": -1.45, "Zn": -0.2}, "in_equilibrium_with": ["the phases into which the crystal would decompose, in its place", "elemental Cd", "solid ZnSe from the Materials Project"], "adds_to_formation_energy_eV": 2.9}, "unpaired_electrons": {"+2": 0, "+1": 1, "0": 0, "-2": 0}, "capture_of_a_carrier": {"charge_before": 1, "captures": "electron", "zero_phonon_line_eV": 1.32, "relaxation_energy_eV": 0.46, "mean_phonon_energy_meV": 20, "huang_rhys_factor": 22.8, "classical_barrier_to_nonradiative_capture_eV": 0.4, "emission_peak_if_radiative_eV": 0.86, "emission_width_at_300_K_eV": 0.37}}, "structure": {"cell": {"a": 13.726, "b": 4.123, "c": 7.23, "beta": 99.62}, "sites": [["Cd", "2a", 0, 0, 0], ["Cd", "2a", 0.2438, 0, 0.7335], ["Zn", "2a", 0.4926, 0, 0.484], ["Zn", "2a", 0.7485, 0, 0.2447], ["Se", "2a", 0.1949, 0, 0.0709], ["Se", "2a", 0.4381, 0, 0.7878], ["Se", "2a", 0.6731, 0, 0.5285], ["Se", "2a", 0.9295, 0, 0.3179]], "relaxed_in": "r²SCAN+rVV10", "starting_structure": "a calculated one from the Alexandria database"}, "ground_state": {"method": "r²SCAN+rVV10", "program": "our DFT code", "energy_above_hull_meV_per_atom": 10, "magnetic_order": "none"}, "notes_on_the_results": {"notes": ["Aligned by the mean electrostatic potential, HSE06's valence-band top lies 0.29 eV below r²SCAN+rVV10's, and its conduction-band bottom 0.25 eV above r²SCAN+rVV10's, whose gap is 1.30 eV with the supercell's settings. Unless it is said below, a deep level stays put while those edges move, so its depth changes by that edge's shift.", "The level (0/−2) takes more than one electron at once, but there the charge −1 lies 0.03 eV higher, so near that a negative U isn't shown.", "At a charge of +2, it has 4 Se at 2.56 to 2.62 Å, where Zn had 4 Se at 2.46 Å. At a charge of +1, with one unpaired electron and 81% of the atoms' spin on two Se, it has 4 Se at 2.52 to 3.05 Å, where Zn had 4 Se at 2.46 Å, and lies 0.6 Å off the site. At a charge of 0, it has 3 Se at 2.53 to 2.57 Å, where Zn had 4 Se at 2.46 Å (of which 1 Se is now 3.32 Å away), and lies 0.9 Å off the site. At a charge of −2, it has 2 Se at 2.49 to 2.90 Å and 2 Cd at 2.72 Å, where Zn had 4 Se at 2.46 Å (of which 2 Se are now 3.44 Å away), and lies 1.7 Å off the site, and one Se atom has moved 1.4 Å away from the defect's site.", "These energies put the crystal 10 meV per atom above its competing phases of other formulas, which is within the functional's error, so it is taken as level with them, which narrows the chemical potentials' range or fixes them.", "At a charge of +1 the defect can capture an electron from the conduction-band bottom, which frees 1.32 eV. The atoms then move, by 4.3 amu^½ Å in mass-weighted distance, and give 0.46 eV to phonons, so the emission peaks at 0.86 eV. Of that relaxation, 0.09 eV is the correction for the cell's size, mostly for the ions' polarisation beyond it. The motion and its forces are only those within the cell. By the forces that set off that motion, the phonons' mean energy is 20 meV, and so the Huang–Rhys factor is 23. That makes the band 0.23 eV wide at half its height in the cold, and 0.37 eV at 300 K. The two states' parabolas cross 0.40 eV up, which is the classical barrier to capture without light. Any error in HSE06's gap passes into these energies. Stiff modes rule the phonons' mean energy, so the Huang–Rhys factor is a lower bound. In our tests in GaN, this method's emission peaks were 0.15 to 0.9 eV too low.", "That near the valence-band top, and at so high a charge, (+2/+1) may not lie in the gap at all, given the error of the correction for the cell's size.", "The level (+2/+1) lies inside r²SCAN's own valence band, and would leave the gap if it moved with that edge to HSE06's. Only the nearest neighbours are listed, so longer bonds may be left out.", "The remaining notes are on the crystal's structure and ground state.", "Another structure of this formula, one built by analogy in space group I-42d, lies 5 meV per atom below the crystal."]}, "run_times": {"this_property": ["Our DFT code, r²SCAN single point, 2 runs (8 atoms): 9 s (48 k-points) and 24 s (200 k-points) on 4 vCPUs (AMD EPYC).", "Our DFT code, r²SCAN single point with band energies, 3 runs (8 atoms): from 8 s (48 k-points, bands at 5 k-points) to 26 s (48 k-points, bands at 108 k-points) on 4 vCPUs (AMD EPYC), summing to 51 s.", "Our DFT code, HSE06 single point (8 atoms, 80 k-points): 1.8 min on 16 vCPUs (AMD EPYC).", "Our DFT code, r²SCAN DFPT Γ-point phonons, permittivity and Born charges with their ground state (8 atoms, 128 k-points, 363-point k-mesh for the density and further k-points of its own for the field's response): 2.2 min on 16 vCPUs (AMD EPYC).", "pydefect, finite-size charge corrections, 27 runs: 2 to 3 s each on 4 vCPUs (Intel Xeon), summing to 58 s.", "Its runs, timed or not, include those on the perfect crystal, and any on an element, but not those behind its hull of competing phases."]}}